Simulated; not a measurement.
{"formula": "Cs2U3PuO12", "space_group": "R-3m", "property": "relaxed structure and formation energy", "method": {"name": "r²SCAN+U (U = 1 eV on uranium and 1 eV on Pu)", "program": "dft", "known_error": "On 18 oxides and halides of Np and Pu in our tests, each left out of the fit of its elements' energies, it missed measured formation enthalpies by 0.04 eV per atom on average, but, partly against estimated enthalpies, it put some halides 0.05 to 0.27 too low."}, "notes": ["A learned potential took the relaxation's first steps, and DFT finished it. No distortion of lower symmetry was looked for, except any that an order of spins or orbitals brings, so the crystal may be unstable against one.", "The values with spin–orbit coupling rest on a further run, with no atom moved and the spins started along c. All the others leave it out.", "The hull is built from a list of measured and predicted phases of these elements, in the same method. Most of those were relaxed by a learned potential and then loosely by DFT, which in a few left the potential's cell as it was.", "The energies of the metals with a U, and of O₂, F₂ and Cl₂, each have a shift that is fitted to measured formation enthalpies.", "The density takes Pu's mass number as 244.", "A label such as O1 counts that element's sites, in the structure's order.", "The formation energy is relative to bcc Cs, uranium's fitted energy, Pu's fitted energy and O₂'s fitted energy.", "Our list of phases has no other structure of this formula, so none was compared.", "The moments on plutonium are the spins alone, without the orbital moment, which opposes the spin and is usually as large or larger. The real moments on plutonium, and their order, may be quite different, or they may vanish.", "Uranium and plutonium have no stable isotopes, so this crystal is radioactive.", "The formation energy isn't corrected for spin–orbit coupling.", "In our tests on UO₂, CeO₂ and CeF₃, the gap in r²SCAN+U was about 1 to 3 eV too narrow (against the measured gaps in Chen and Kaltsoyannis, J. Phys. Chem. C 126, 11426, 2022; Lukens et al., Chemical Science, 2023; and Itoh et al., Journal of Luminescence, 2009).", "With spin–orbit coupling a gap in r²SCAN+U is usually too narrow, so it needn't be nearer the real one than the gap without.", "r²SCAN+U can choose the wrong magnetic order, or give one to a crystal that really has none."], "caution": "Some of these results are doubtful; see the notes after them.", "values": {"formation_energy_eV_per_atom": -3.11, "energy_above_hull_meV_per_atom": 32, "band_gap_eV": 1.81, "gap_is_direct": true, "least_direct_gap_eV": 1.81, "density_g_per_cm3": 6.63, "volume_Å3_per_atom": 19.7, "magnetic_order": "ferromagnetic", "kind_of_order_is_decided_in_this_method": false, "net_moment_μB_per_formula_unit": 4.0, "band_gap_with_spin_orbit_eV": 1.47, "dimensions_of_bonding": 3, "is_polar": false, "nearest_neighbours_Å": {"U–O": 2.01, "Pu–O": 2.22, "Cs–O": 3.46}, "neighbours": {"Cs": "18 O at 3.46 to 4.12 Å", "U": "6 O (2 at 2.01 and 4 at 2.12 Å) [UO₆ octahedron]", "Pu": "6 O at 2.22 Å [PuO₆ octahedron]", "O1": "2 U at 2.12 Å (141° apart) and 2 Cs at 3.46 and 3.93 Å", "O2": "1 U at 2.01 Å, 1 Pu at 2.22 Å and 3 Cs (1 at 3.52 and 2 at 4.04 Å)"}, "shortest_distances_of_other_pairs_Å": {"U–Pu": 3.96, "U–U": 3.99}, "lowest_mixture_of_other_formulas": [{"formula": "Cs4U5O17", "space_group": "Pbcn", "share_of_atoms": 0.722, "formation_energy_eV_per_atom": -3.033}, {"formula": "PuO2", "space_group": "Fm-3m", "share_of_atoms": 0.167, "formation_energy_eV_per_atom": -3.613, "structure_is_from": "the Materials Project"}, {"formula": "UO3", "space_group": "I4/mmm", "share_of_atoms": 0.111, "formation_energy_eV_per_atom": -3.15, "structure_is_from": "our own calculations"}], "energy_above_that_mixture_meV_per_atom": 32}, "structure": {"cell": {"a": 7.975, "c": 19.308}, "sites": [["Cs", "6c", 0, 0, 0.3792], ["U", "9d", 0.5, 0, 0.5], ["Pu", "3a", 0, 0, 0], ["O", "18h", 0.1268, 0.8732, 0.1862], ["O", "18h", 0.1318, 0.8682, 0.9342]], "relaxed_in": "r²SCAN+U (U = 1 eV on uranium and 1 eV on Pu)", "before_relaxation": {"source": "a calculated one from the Alexandria database", "space_group": "R-3m", "cell": {"a": 8.017, "c": 19.262}, "sites": [["Cs", "6c", 0, 0, 0.3737], ["U", "9d", 0.5, 0, 0.5], ["Pu", "3a", 0, 0, 0], ["O", "18h", 0.1258, 0.8742, 0.1867], ["O", "18h", 0.1314, 0.8686, 0.9355]]}}, "notes_on_the_results": {"notes": ["Through its 6 O, U shares corners with 4 U (U–O–U 141°) and 2 Pu. Through its 6 O, Pu shares corners with 6 U. That count leaves out Cs.", "The magnetic order is undecided, since the lowest states are too close to rank with confidence. The spins lie 7.9 Å or more apart and hardly couple, so they would be paramagnetic at all but the lowest temperatures.", "Occupations of the f shells' natural orbitals, out of 1 for each spin, with U = 1 eV on Pu and 1 eV on uranium: U, majority 0.36, 0.26, 0.25, 0.15, 0.13, 0.12, 0.00 and minority 0.34, 0.25 × 2, 0.14, 0.13, 0.12, 0.00; Pu, majority 0.98 × 4, 0.16 × 2, 0.11 and minority 0.12 × 2, 0.11, 0.04 × 3, 0.00. These 5f orbitals are found without spin–orbit coupling, which would mix them, so the real states are combinations of them.", "The electrons with a U may settle in several states, and this is the lowest that a search found in this cell.", "The band gap is direct, at Γ. Both edges of the gap belong to the majority spin."]}, "run_times": {"relaxation_and_ground_state": ["The learned potential PET-OMat, first guess at the structure, which DFT may not use (18 atoms): 10 s on 4 vCPUs (AMD EPYC).", "r²SCAN+U single point, 7 runs (spin-polarised): from 41 s (18 atoms, 32 k-points, light settings) to 5.1 min (36 atoms, 8 k-points, light settings) on 4 vCPUs (Intel Xeon), summing to 12 min.", "r²SCAN+U single point, 4 runs (spin-polarised): from 39 s (18 atoms, 128 k-points) to 3.3 min (36 atoms, 64 k-points) on 16 vCPUs (Intel Xeon), summing to 5.6 min.", "r²SCAN+U search for the lowest filling of the orbitals, 2 runs (18 atoms, 2×2×2 k-mesh, spin-polarised, light settings): 26 s to 1.8 min each on 4 vCPUs (Intel Xeon).", "r²SCAN+U relaxation (18 atoms, 3×3×3 k-mesh, spin-polarised, 7 steps): 86 s on 16 vCPUs (Intel Xeon).", "r²SCAN+U single point with band energies, 2 runs (18 atoms, 128 k-points, spin-polarised): 41 s (bands at 39 k-points) and 50 s (bands at 14 k-points) on 16 vCPUs.", "r²SCAN+U single point with band energies (18 atoms, 16 k-points, bands at 10 k-points, spin-polarised): 79 s on 4 vCPUs (Intel Xeon).", "r²SCAN+U+SOC single point with band energies, 2 runs (18 atoms, 16 k-points): 2.5 min (bands at 10 k-points) and 5.0 min (with a search for the band edges over many further k-points) on 16 vCPUs (Intel Xeon).", "Together these used 5.3 vCPU-hours."]}}